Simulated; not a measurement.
{"series": "Loss of OEt from Zn(OEt)Z as a radical, in the gas", "what_changes": "the ligand Z, which stays", "about": "These values are gathered from the members' own records, and the series may have further members that aren't given here. A pair of members is compared in the methods that have both. The methods disagree on it if two put it in opposite orders, each by more than any stated margin, and it's otherwise too close to tell if one is within that margin. Signs are counted likewise. A percentage is null where the mean size is within the margin. Agreement between methods doesn't show that they're right.", "quantities": [{"quantity": "the reaction's enthalpy at 298 K, in kJ/mol", "methods_and_checks": ["Single points, in Gaussian bases, on PBE0-D3(BJ) structures, with shared vibrational and spin–orbit terms. CCSD(T) is in a triple-zeta basis, with MP2's correction to quadruple zeta. A member may never have been made. The check that follows covers only the members that are marked as within it. On 36 measured main-group bond enthalpies (nearly all to H, halogens or alkyls, and none of them to Ga or In), ωB97M-V is off by a mean of 10 kJ/mol (3.1%), and passes the marks that were set beforehand."], "members": [{"member": "ZnH(OEt) (Z = H)", "note": "ωB97M-V's reaction energy is 27 kJ/mol below CCSD(T)'s 404 (both electronic), so the main value is unsure.", "ωB97M-V": 359.7, "PBE0-D3(BJ)": 341.9, "r²SCAN-D4": 345.3, "ωB97M(2)": 371.9, "CCSD(T)": 386.8}, {"member": "ZnMe(OEt) (Z = Me)", "note": "ωB97M-V's reaction energy is 25 kJ/mol below CCSD(T)'s 400 (both electronic), so the main value is unsure.", "ωB97M-V": 358.9, "PBE0-D3(BJ)": 341.5, "r²SCAN-D4": 344.4, "ωB97M(2)": 371.4, "CCSD(T)": 384.0}, {"member": "ZnCl(OEt) (Z = Cl)", "note": "ωB97M-V's reaction energy is 27 kJ/mol below CCSD(T)'s 377 (both electronic), so the main value is unsure.", "ωB97M-V": 338.0, "PBE0-D3(BJ)": 321.0, "r²SCAN-D4": 323.5, "ωB97M(2)": 349.3, "CCSD(T)": 365.0}, {"member": "Zn(OEt)2 (Z = OEt, ethoxo)", "ωB97M-V": 343.8, "PBE0-D3(BJ)": 326.2, "r²SCAN-D4": 326.4, "ωB97M(2)": 353.5, "CCSD(T)": 367.4}], "agreement": {"margin": 4.0, "all methods": {"on_each_member's_sign": {"agree": 4, "disagree": 0}, "on_each_pair's_order": {"agree": 4, "disagree": 0, "too_close_to_tell": 2}}, "PBE0-D3(BJ) against ωB97M-V": {"on_each_member's_sign": {"agree": 4, "disagree": 0}, "on_each_pair's_order": {"agree": 5, "disagree": 0, "too_close_to_tell": 1}, "mean_difference": -17.5, "mean_absolute_difference_as_percent_of_the_mean_size": 5.0, "mean_absolute_difference_in_changes_between_members_as_percent_of_their_mean_size": 3.2}, "r²SCAN-D4 against ωB97M-V": {"on_each_member's_sign": {"agree": 4, "disagree": 0}, "on_each_pair's_order": {"agree": 4, "disagree": 0, "too_close_to_tell": 2}, "mean_difference": -15.2, "mean_absolute_difference_as_percent_of_the_mean_size": 4.3, "mean_absolute_difference_in_changes_between_members_as_percent_of_their_mean_size": 11.2}, "ωB97M(2) against ωB97M-V": {"on_each_member's_sign": {"agree": 4, "disagree": 0}, "on_each_pair's_order": {"agree": 5, "disagree": 0, "too_close_to_tell": 1}, "mean_difference": 11.4, "mean_absolute_difference_as_percent_of_the_mean_size": 3.3, "mean_absolute_difference_in_changes_between_members_as_percent_of_their_mean_size": 11.6}, "CCSD(T) against ωB97M-V": {"on_each_member's_sign": {"agree": 4, "disagree": 0}, "on_each_pair's_order": {"agree": 4, "disagree": 0, "too_close_to_tell": 2}, "mean_difference": 25.7, "mean_absolute_difference_as_percent_of_the_mean_size": 7.3, "mean_absolute_difference_in_changes_between_members_as_percent_of_their_mean_size": 15.5}}}, {"quantity": "the length of the bond that breaks, in Å", "methods_and_checks": ["Relaxed in PBE0-D3(BJ), in the DFT code. On 33 measured gas-phase bond lengths, PBE0-D3(BJ) is off by a mean of 0.009 Å (0.5%), and passes the marks that were set beforehand."], "members": [{"member": "ZnH(OEt) (Z = H)", "PBE0-D3(BJ)": 1.762}, {"member": "ZnMe(OEt) (Z = Me)", "PBE0-D3(BJ)": 1.768}, {"member": "ZnCl(OEt) (Z = Cl)", "PBE0-D3(BJ)": 1.756}, {"member": "Zn(OEt)2 (Z = OEt, ethoxo)", "PBE0-D3(BJ)": 1.757}]}]}